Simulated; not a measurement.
{"formula": "Ba2Sn3", "space_group": "Cmce", "property": "plasma frequency and Fermi velocity", "method": {"name": "r²SCAN", "program": "The DFT code and BoltzTraP2 26.3.1", "known_error": "In our tests on 28 metals, its plasma frequencies missed the measured ones by 13% in the median and were mostly too high, most of all in the magnets Fe and FeSn, at 1.7 and 2.6 times the measured."}, "caution": "Some of these results are doubtful; see the notes after them.", "values": {"plasma_frequency_eV": null, "rms_fermi_velocity_1e5_m_per_s": null, "resistivity_times_mean_free_path_1e-16_ohm_m2": null}, "structure": {"cell": {"a": 6.635, "b": 11.927, "c": 8.986}, "sites": [["Ba", "8f", 0, 0.1529, 0.4], ["Sn", "4a", 0, 0, 0], ["Sn", "8e", 0.25, 0.3978, 0.25]], "relaxed_in": "r²SCAN", "starting_structure": "a calculated one from the Alexandria database"}, "ground_state": {"method": "r²SCAN", "program": "dft", "energy_above_hull_meV_per_atom": 88, "magnetic_order": "none"}, "notes_on_the_results": {"notes": ["The sums over the Fermi surface are at 300 K, without spin–orbit coupling. The plasma frequency is Drude's, unscreened. All electrons are taken to have one mean free path λ, which isn't calculated. Correlations that make electrons heavier are left out. The figures below failed a check, so they are only a guide, and aren't given as values.", "The plasma frequency is 3.84 eV along a, 3.32 along c and 1.50 along b, with a root mean square of 3.06. The root-mean-square velocity is 4.67 × 10⁵ m/s. On their own k-mesh, these sums have 0.58 states per eV and atom at the Fermi level.", "The resistivity times λ is 20.6 × 10⁻¹⁶ Ω m² along a, 22.8 along c and 73.9 along b, with a harmonic mean of 28.3.", "These figures fail our check of the slopes at some points, where the interpolated ones are about 10% too shallow."]}, "run_times": {"this_property": ["r²SCAN single point with band energies, 20 runs (10 atoms, 144 k-points): from 8 s (bands at 51 k-points) to 99 s (bands at 2,293 k-points) on 16 vCPUs, summing to 16 min.", "BoltzTraP2, band interpolation and Boltzmann transport, 5 runs (10 atoms, 8 bands): from 3 s (51 irreducible k-points) to 28 s (1,856 irreducible k-points) on 4 vCPUs (AMD EPYC), summing to 49 s.", "BoltzTraP2, band interpolation and Boltzmann transport, 2 runs (10 atoms, 8 bands): 79 s (4,992 irreducible k-points) and 12 min (13,761 irreducible k-points) on 32 vCPUs (AMD EPYC).", "Together these used 11 vCPU-hours."]}}